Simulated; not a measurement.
{"formula": "Ti2MnFe", "space_group": "Fm-3m", "property": "surface energy and work function", "of": {"face": "(1 1 1)", "terminations": ["Mn, with Ti at 0.88 Å beneath it as cut", "Ti, with Fe at 0.88 Å beneath it as cut"]}, "method": {"name": "r²SCAN on a slab", "program": "dft"}, "notes": ["The cut breaks 25.0 Ti–Mn (2.63 Å), 18.7 Mn–Fe (3.04 Å), 18.7 Ti–Ti (3.04 Å) and 12.5 Ti–Fe (2.63 Å) bonds per nm², for the two new faces together.", "The slab's two sides differ, so its energy and stress are their means, and any pair of numbers is in the order of the terminations.", "The slab is bare and stoichiometric. A learned potential (PET-OMat) chose its cut and starting positions, from which r²SCAN relaxed it, with its middle held.", "The remaining notes are on the crystal's structure and ground state.", "r²SCAN puts the magnetic metals Cr, Fe and Co too low in energy beside many of their compounds, so one that has been made can seem unstable, most of all where that element is among its competing phases.", "r²SCAN can give a metal moments that are too large, or that the real one lacks, and can choose the wrong order."], "caution": "Some of these results are doubtful; see the notes after them.", "values": {"mean_surface_energy_J_per_m2": null, "work_function_eV": null}, "structure": {"cell": {"a": 6.085}, "sites": [["Ti", "8c", 0.25, 0.25, 0.25], ["Mn", "4a", 0, 0, 0], ["Fe", "4b", 0.5, 0.5, 0.5]], "relaxed_in": "r²SCAN", "starting_structure": "a calculated one from the Open Quantum Materials Database", "slab": {"atoms": 12, "thickness_A": 10.5, "surface_cell": {"a": 4.3, "b": 4.3, "gamma": 120.0}}}, "ground_state": {"method": "r²SCAN", "program": "dft", "energy_above_hull_meV_per_atom": 24, "magnetic_order": "ferrimagnetic"}, "notes_on_the_results": {"notes": ["The slab, or the cell that it's set against, may not have kept the crystal's state of spins and orbitals. So its figures are unreliable, and none is given as a value."], "on_the_method": {"known_error": "None applies, since it gives no value."}}, "run_times": {"this_property": ["The learned potential PET-OMat, first guess at the structure, which DFT may not use (4 atoms): 11 s on 4 vCPUs (AMD EPYC).", "The learned potential PET-OMat, screening and relaxations of candidate slabs, 3 runs (at most 96 atoms): from 20 s (1 face) to 79 s (8 faces) on 16 vCPUs (AMD EPYC), summing to 2.0 min.", "r²SCAN relaxation in a fixed cell, 4 runs (spin-polarised, cell with vacuum): from 26 s (12 atoms, 81 k-points, 6 steps) to 41 s (24 atoms, 45 k-points, 6 steps) on 16 vCPUs, summing to 2.3 min.", "r²SCAN single point, 5 runs (spin-polarised): from 26 s (12 atoms, 169 k-points, cell with vacuum) to 87 s (24 atoms, 104 k-points, cell with vacuum) on 16 vCPUs, summing to 4.4 min.", "r²SCAN single point, 3 runs (4 atoms, spin-polarised): from 1.8 min (3,718 k-points) to 2.3 min (3,211 k-points) on 4 vCPUs (Intel Xeon), summing to 6.1 min.", "Together these used 2.7 vCPU-hours.", "These runs were for 4 cuts of its faces together."]}}